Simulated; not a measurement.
{"material": "amorphous Si₇₆Zr₂₄ oxynitride with 76% N", "family": "silicate glasses and oxynitrides", "design": {"base": "Si", "second": "Zr", "second_percent": 24, "third": null, "third_percent": 0, "fourth": null, "fourth_percent": 0, "nitrogen": 76}, "nominal_atomic_percent": {"N": 44.97, "O": 14.2, "Si": 31.03, "Zr": 9.8}, "method": "The learned potential PET-MAD-S 1.6 cooled 6 melts of about 98 atoms (starting temperature 3600 to 4200 K) at 80 to 93 K/ps, with its pressure corrected to DFT's, to 45% of their starting temperature, and then to 300 K in a few ps. r²SCAN+rVV10 then relaxed each glass's atoms and volume at 0 K. Springs kept the hot anions from pairing. So fast a quench leaves more disorder than a real glass has, and the composition may really crystallise or unmix. VASP then calculated the cells in r²SCAN+rVV10 at one k-point, without spin. A cell counts as relaxed if no force is over 0.15 eV/Å. A learned potential proposes how the ions follow a strain or a field, and directions in which it slides are pinned. That can leave one cell's modulus a fifth too high. The moduli are Voigt's averages, an upper bound. Neighbours are counted within 1.32 times the cation's usual distance to its three nearest anions, and their means are over the cations. The mean bond length averages each kind of bond's median. The formation energy is from the elements' crystals and molecules, whose runs had their own cutoff and k-meshes, with no correction. The electrons' responses are plain r²SCAN's. The spectrum is of independent electrons on a finer mesh, with the empty bands raised by HSE06's shift. Tauc's line is fitted where α is 30,000 to 200,000 per cm, and no gap is given where it ends well below the cells' lowest transitions. The index is at 633 nm, from ε∞ in a finite field, with that spectrum's dispersion.", "check_against_measurements": {"summary": "Against measurements on dense films and bulk glasses of oxides and oxynitrides, this method's mean error, and its root-mean-square error in a change, were: density 1% low and 5% (45 cases); Young's modulus 18% low and 21% (29 cases); index 1% high and 3% (34 cases); dielectric constant κ 3% low and 37% (76 cases); Tauc gap 13% low and 23% (31 cases, and 1 with no value). Over amorphous materials of all sorts, they were 1% high and 2% for 50 bond lengths, and 1% high and 13% for 53 coordination numbers. No formation energy or thermal conductivity was compared.", "properties": {"density": {"bar": "met", "least_change_taken_as_resolved": "12%"}, "Young's modulus": {"bar": "missed, with an error in a change of 21% (23% among films), against a bar of 11% and 64% for predicting no change", "least_change_taken_as_resolved": "26%"}, "refractive index": {"bar": "missed, with an error in a change of 4.1% among films, against a bar of 3.5% and 19% for predicting no change", "least_change_taken_as_resolved": "7%"}, "dielectric constant κ": {"bar": "missed, with an error in a change of 37% (45% among films), against a bar of 15% and 90% for predicting no change", "least_change_taken_as_resolved": "45%"}, "Tauc gap": {"bar": "missed, with an error in a change of 23%, against a bar of 9% and 39% for predicting no change", "least_change_taken_as_resolved": "26%"}, "mean bond length": {"bar": "missed, with an error in a change of 2.7% among films, against a bar of 2% and 22% for predicting no change", "least_change_taken_as_resolved": "4%"}, "mean coordination number": {"bar": "missed, with an error in a change of 13% (15% among films), against a bar of 10% and 69% for predicting no change", "least_change_taken_as_resolved": "17%"}}}, "density_g_per_cm3": {"mean": 3.703, "standard_error": 0.035, "cells": 6}, "youngs_modulus_gpa": {"mean": 188.975, "standard_error": 6.035, "cells": 6}, "refractive_index": {"mean": 2.175, "standard_error": 0.009, "cells": 4}, "static_dielectric_constant": {"mean": 12.509, "standard_error": 0.076, "cells": 4}, "tauc_gap_ev": {"mean": 3.48, "standard_error": 0.078, "cells": 4}, "mean_coordination": {"mean": 4.508, "standard_error": 0.028, "cells": 6}, "mean_bond_length_angstrom": {"mean": 1.884, "standard_error": 0.005, "cells": 6}, "formation_energy_ev_per_atom": {"mean": -1.632, "standard_error": 0.009, "cells": 6}, "reuss_lower_bound_on_youngs_modulus_gpa": 180.766, "neighbours": {"N": {"Si": {"number": 2.269, "median_distance_angstrom": 1.733}, "Zr": {"number": 1.019, "median_distance_angstrom": 2.232}}, "O": {"Si": {"number": 1.548, "median_distance_angstrom": 1.651}, "Zr": {"number": 1.0, "median_distance_angstrom": 2.208}}, "Si": {"N": {"number": 3.291, "median_distance_angstrom": 1.733}, "O": {"number": 0.714, "median_distance_angstrom": 1.651}}, "Zr": {"N": {"number": 4.638, "median_distance_angstrom": 2.232}, "O": {"number": 1.448, "median_distance_angstrom": 2.208}}}, "spectrum": {"note": "Near and below the gap it includes the defect states that so fast a quench leaves.", "photon_energy_ev": [2.5, 3.0, 3.5, 4.0, 4.5, 5.0, 5.5, 6.0, 6.5], "epsilon_2": [0.0, 0.008, 0.059, 0.346, 0.986, 1.814, 2.349, 2.878, 3.26]}, "notes_on_the_results": {"remarks": ["HSE06's highest filled and lowest empty levels at Γ, which may be a defect's, lie 3.52, 2.65, 3.42, 3.12 eV apart in the cells. It puts the six levels on each side of the gap 0.93 eV further apart, on average, than r²SCAN does.", "Tauc's line is fitted to the cells' mean r²SCAN spectrum of independent electrons, raised by that much, where α is 30,000 to 200,000 cm⁻¹. α first reaches 10,000 cm⁻¹ at 3.70 eV and 100,000 cm⁻¹ at 4.60 eV.", "The cells' own indices are 2.163, 2.182, 2.196, 2.157, and those cells' mean density is 3.741 g/cm³."]}, "run_times": ["melt and quench on the learned potential PET-MAD-S 1.6 (with VASP's single points, to correct its pressure), 6 runs (98 atoms): 4,776 to 6,876 s each on 4 vCPUs (AMD EPYC, Intel Xeon).", "r²SCAN+rVV10 relaxation in VASP, 6 runs (98 atoms): 197 to 542 s each on 16 vCPUs (AMD EPYC, Intel Xeon).", "r²SCAN response to a field in VASP, 4 runs (98 atoms): 767 to 1,526 s each on 16 vCPUs (AMD EPYC, Intel Xeon).", "r²SCAN+rVV10 force constants in VASP, 4 runs (98 atoms): 515 to 643 s each on 16 vCPUs (AMD EPYC).", "r²SCAN+rVV10 elastic constants in VASP, 6 runs (98 atoms): 621 to 1,432 s each on 16 vCPUs (AMD EPYC, Intel Xeon).", "HSE06 levels in VASP, 4 runs (98 atoms): 146 to 770 s each on 16 vCPUs (AMD EPYC, Intel Xeon).", "r²SCAN optical spectrum in VASP, 4 runs (98 atoms): 420 to 660 s each on 16 vCPUs (AMD EPYC, Intel Xeon)."]}